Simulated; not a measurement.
{"material": "amorphous Ta₀.₈Nd₀.₂O₂.₃ on GaN", "family": "amorphous insulators on GaN and silicon carbide", "design": {"channel": "GaN", "host": "Ta", "guest": "Nd", "share": 0.2, "nitrogen": 0}, "what": "one cell of amorphous Ta₀.₈Nd₀.₂O₂.₃", "formula": "Nd6Ta24O69", "method": "Quenched from the melt with the learned potential PET-MAD, which also gave the vibrations, and relaxed with its cell in r²SCAN (our DFT code). The gap with vibrations is from one snapshot, so its difference from the gap at rest is noisy. A gap is at Γ. It passes over one filled level for every 20 anions, and up to as many empty ones that are spread over fewer than ten atoms. The optical permittivity is from r²SCAN in VASP.", "check_against_measurements": {"summary": "Barriers for holes were compared with 18 photoemission values from three groups, mostly of simple oxides on GaN. A change of insulator within one group's values was 0.63 eV off, against 1.03 eV for predicting no change, but among the metal oxides alone it was hardly better than predicting no change. Barriers for electrons failed the same check (1.6 eV off, no better than no change), and oxynitrides, the interface's own dipole and the other properties are unchecked.", "properties": {"barrier for holes": {"bar": "missed, with an error in a change of 0.63 eV, where 0.5 was allowed and predicting no change gives 1.03", "least_change_taken_as_resolved": "0.65 eV"}}, "failed": {"barrier for electrons": "an error in a change of 1.63 eV, against a bar of 0.50 and 1.60 for predicting no change"}}, "known_limit": "Against 12 measured cases on GaN and SiC, ten of this method's conduction edges were within about 0.8 eV, as often high as low. MgO's was about 3 eV too low, and that of an oxide of Al and Ti 1.5 eV too high. So a change in the barrier for electrons between insulators was no better than predicting none. Where our DFT code holds a lanthanide's 4f shell in the core, it uses pslibrary's PAW files with an added f projector. That projector was set by agreement with VASP, so a repeat in VASP isn't wholly independent.", "caveats": ["The learned potential treated Nd as La. DFT has Nd with its 4f shell in the core, so the edges leave out any 4f levels.", "By our own rule, a cell is partly crystallised if its cations' strongest Bragg peak is over half a perfect crystal's. Glassy ones have 0.15 to 0.4 of it, and some lie between.", "The hybrid's gaps of these glasses can miss those of real films by about 2 eV either way. Silica's is 9.9 eV against a measured 8.9 (Afanas'ev and Stesmans, 2000), and MgO's barriers on GaN are 2.3 eV for holes and 0.1 for electrons, against a measured 1.2 and 2.8 (Supardan and colleagues, 2019)."], "quench_ps": 14.7, "partly_crystallised": false, "density_g_cm3": 7.261, "optical_permittivity_zz": 3.972, "gap_ev": {"r2scan": 4.093, "hse06": 5.17, "dielectric_dependent_pbe0": 5.957, "dielectric_dependent_pbe0_with_vibrations": 5.643}, "cations": {"Nd": {"anions_around": 7.5, "median_bond_angstrom": 2.466}, "Ta": {"anions_around": 5.708, "median_bond_angstrom": 1.965}}, "largest_force_left_ev_angstrom": 0.018, "structure_from_learned_potential": {"lattice_angstrom": [[11.364, 0.0, 0.0], [0.0, 11.364, 0.0], [0.0, 0.0, 11.364]], "sites_fractional": [["O", 0.1773, 0.2617, 0.7814], ["Ta", 0.9907, 0.3878, 0.6962], ["Ta", 0.8978, 0.7814, 0.7292], ["Ta", 0.1784, 0.4801, 0.0236], ["O", 0.1508, 0.1347, 0.1665], ["O", 0.2619, 0.5268, 0.8694], ["O", 0.7728, 0.5826, 0.2635], ["Ta", 0.0623, 0.9184, 0.3679], ["Nd", 0.9644, 0.2373, 0.3471], ["O", 0.4507, 0.0317, 0.6209], ["O", 0.8649, 0.9223, 0.8126], ["O", 0.5332, 0.928, 0.0303], ["Ta", 0.6126, 0.0785, 0.6494], ["Ta", 0.5698, 0.3378, 0.8949], ["O", 0.9358, 0.3253, 0.1512], ["O", 0.0078, 0.2893, 0.5684], ["O", 0.7969, 0.6949, 0.8168], ["O", 0.5262, 0.2102, 0.0123], ["Ta", 0.3581, 0.6157, 0.2478], ["O", 0.7216, 0.0523, 0.9393], ["Ta", 0.7978, 0.7531, 0.2148], ["Nd", 0.8051, 0.5908, 0.4847], ["O", 0.5779, 0.9549, 0.7861], ["O", 0.6234, 0.397, 0.7462], ["O", 0.8837, 0.4969, 0.6585], ["O", 0.6878, 0.9808, 0.529], ["O", 0.4602, 0.7881, 0.6625], ["O", 0.0272, 0.4331, 0.9393], ["O", 0.3816, 0.0328, 0.8777], ["Ta", 0.1977, 0.672, 0.8037], ["O", 0.1083, 0.8164, 0.4814], ["O", 0.9419, 0.1691, 0.9824], ["Ta", 0.9284, 0.4996, 0.2034], ["O", 0.0116, 0.6112, 0.4786], ["O", 0.4088, 0.4919, 0.661], ["O", 0.0966, 0.9308, 0.9787], ["O", 0.2992, 0.5882, 0.0986], ["Ta", 0.164, 0.6436, 0.476], ["O", 0.6922, 0.9031, 0.196], ["O", 0.3821, 0.0272, 0.1818], ["O", 0.5714, 0.4768, 0.9913], ["O", 0.2982, 0.2967, 0.5919], ["Ta", 0.876, 0.1006, 0.832], ["O", 0.0147, 0.0556, 0.4475], ["O", 0.2079, 0.6655, 0.3168], ["O", 0.8833, 0.8347, 0.065], ["Nd", 0.1522, 0.1264, 0.602], ["O", 0.4044, 0.3415, 0.8428], ["O", 0.0258, 0.0812, 0.7736], ["Nd", 0.5984, 0.243, 0.3415], ["O", 0.2227, 0.9984, 0.3772], ["O", 0.5229, 0.5678, 0.2253], ["Ta", 0.3856, 0.9288, 0.7409], ["O", 0.0556, 0.7319, 0.7411], ["O", 0.7327, 0.3097, 0.947], ["O", 0.4348, 0.7832, 0.2302], ["O", 0.3941, 0.6539, 0.4361], ["O", 0.1829, 0.2377, 0.385], ["O", 0.5698, 0.1799, 0.7952], ["Ta", 0.2824, 0.3842, 0.7387], ["O", 0.5955, 0.5816, 0.5726], ["O", 0.2299, 0.3324, 0.0314], ["O", 0.2395, 0.9653, 0.688], ["O", 0.5895, 0.221, 0.566], ["O", 0.5667, 0.0116, 0.3311], ["Ta", 0.0489, 0.8083, 0.0669], ["Ta", 0.4372, 0.6439, 0.5894], ["Ta", 0.3047, 0.3559, 0.4203], ["O", 0.2094, 0.4794, 0.4768], ["O", 0.9232, 0.4362, 0.3528], ["Nd", 0.7107, 0.8344, 0.9406], ["O", 0.7823, 0.1165, 0.3442], ["O", 0.2553, 0.6665, 0.6326], ["Ta", 0.51, 0.9198, 0.196], ["O", 0.8237, 0.4897, 0.0624], ["Ta", 0.8927, 0.3361, 0.9847], ["O", 0.7083, 0.3966, 0.4848], ["Ta", 0.5827, 0.4049, 0.5844], ["O", 0.6901, 0.6943, 0.097], ["O", 0.1135, 0.6813, 0.9678], ["Ta", 0.7314, 0.9606, 0.3699], ["O", 0.6664, 0.3702, 0.205], ["O", 0.9068, 0.2883, 0.8056], ["O", 0.8455, 0.7763, 0.5809], ["O", 0.1091, 0.8664, 0.2107], ["O", 0.3047, 0.7862, 0.8327], ["O", 0.0905, 0.4976, 0.1657], ["Ta", 0.2688, 0.115, 0.2731], ["O", 0.7732, 0.1163, 0.7048], ["O", 0.4706, 0.3857, 0.4582], ["O", 0.7275, 0.7764, 0.3691], ["Ta", 0.6496, 0.5156, 0.1358], ["Ta", 0.5521, 0.0714, 0.9264], ["Nd", 0.1668, 0.1289, 0.9507], ["O", 0.1338, 0.4798, 0.7075], ["O", 0.8964, 0.8983, 0.3148], ["O", 0.3909, 0.2246, 0.32], ["O", 0.3275, 0.4553, 0.2882], ["O", 0.9546, 0.678, 0.1962]]}, "structure_after_r2scan": {"lattice_angstrom": [[11.16, -0.076, 0.111], [-0.076, 11.236, -0.256], [0.111, -0.256, 11.519]], "sites_fractional": [["O", 0.1873, 0.2508, 0.7844], ["Ta", 0.9738, 0.414, 0.6715], ["Ta", 0.866, 0.7197, 0.7289], ["Ta", 0.1901, 0.4806, 0.0296], ["O", 0.1485, 0.1402, 0.1659], ["O", 0.2609, 0.5264, 0.8663], ["O", 0.7804, 0.5821, 0.2611], ["Ta", 0.0671, 0.9201, 0.3658], ["Nd", 0.9718, 0.239, 0.3362], ["O", 0.4556, 0.0315, 0.6204], ["O", 0.8672, 0.88, 0.8204], ["O", 0.5298, 0.9235, 0.0269], ["Ta", 0.6148, 0.0786, 0.6506], ["Ta", 0.5719, 0.3371, 0.8958], ["O", 0.941, 0.3184, 0.1418], ["O", 0.9918, 0.2979, 0.5543], ["O", 0.7399, 0.6773, 0.8225], ["O", 0.5234, 0.2123, 0.0084], ["Ta", 0.3629, 0.6174, 0.2543], ["O", 0.7229, 0.0418, 0.9429], ["Ta", 0.8026, 0.7514, 0.2104], ["Nd", 0.7947, 0.5973, 0.4669], ["O", 0.5717, 0.9556, 0.7845], ["O", 0.6305, 0.405, 0.7529], ["O", 0.8715, 0.5455, 0.6624], ["O", 0.691, 0.9873, 0.5208], ["O", 0.4572, 0.7916, 0.6619], ["O", 0.0333, 0.448, 0.9643], ["O", 0.3742, 0.0392, 0.8803], ["Ta", 0.19, 0.6715, 0.8071], ["O", 0.1035, 0.822, 0.4816], ["O", 0.9477, 0.1681, 0.955], ["Ta", 0.9396, 0.493, 0.1959], ["O", 0.0066, 0.6092, 0.4864], ["O", 0.413, 0.4911, 0.663], ["O", 0.091, 0.9399, 0.9783], ["O", 0.3149, 0.5885, 0.1021], ["Ta", 0.1617, 0.6488, 0.481], ["O", 0.6905, 0.9022, 0.193], ["O", 0.3829, 0.0328, 0.1724], ["O", 0.5668, 0.4706, 0.004], ["O", 0.2892, 0.2972, 0.5895], ["Ta", 0.8799, 0.0511, 0.8312], ["O", 0.0162, 0.0609, 0.4417], ["O", 0.2081, 0.6661, 0.3236], ["O", 0.8816, 0.8346, 0.0662], ["Nd", 0.1413, 0.1329, 0.601], ["O", 0.4101, 0.3411, 0.8344], ["O", 0.0258, 0.0699, 0.758], ["Nd", 0.6034, 0.2435, 0.3554], ["O", 0.2288, 0.0007, 0.3713], ["O", 0.5313, 0.5764, 0.2406], ["Ta", 0.3785, 0.9329, 0.7402], ["O", 0.0385, 0.7119, 0.7583], ["O", 0.7367, 0.3049, 0.9398], ["O", 0.4292, 0.7896, 0.2337], ["O", 0.3952, 0.6579, 0.4401], ["O", 0.1816, 0.2411, 0.3826], ["O", 0.579, 0.1776, 0.7988], ["Ta", 0.2818, 0.3805, 0.7419], ["O", 0.5992, 0.5864, 0.5721], ["O", 0.24, 0.33, 0.0249], ["O", 0.2394, 0.9761, 0.6781], ["O", 0.5998, 0.2249, 0.5764], ["O", 0.5658, 0.0217, 0.3275], ["Ta", 0.0513, 0.8148, 0.0655], ["Ta", 0.4363, 0.6443, 0.5904], ["Ta", 0.3088, 0.3583, 0.4225], ["O", 0.2099, 0.4836, 0.4787], ["O", 0.9238, 0.437, 0.3436], ["Nd", 0.7063, 0.8265, 0.9527], ["O", 0.7881, 0.1242, 0.3413], ["O", 0.2501, 0.6658, 0.6357], ["Ta", 0.5081, 0.9236, 0.1931], ["O", 0.8213, 0.4814, 0.0657], ["Ta", 0.8977, 0.3336, 0.9745], ["O", 0.7176, 0.4011, 0.4934], ["Ta", 0.5877, 0.4098, 0.5956], ["O", 0.692, 0.6871, 0.0984], ["O", 0.1251, 0.6857, 0.9753], ["Ta", 0.732, 0.9663, 0.3627], ["O", 0.6593, 0.365, 0.214], ["O", 0.9199, 0.3373, 0.7988], ["O", 0.8162, 0.7663, 0.5921], ["O", 0.1176, 0.8698, 0.2064], ["O", 0.2937, 0.7976, 0.8286], ["O", 0.1084, 0.4922, 0.1783], ["Ta", 0.2686, 0.119, 0.269], ["O", 0.7831, 0.0933, 0.7145], ["O", 0.4762, 0.3811, 0.4674], ["O", 0.7298, 0.7805, 0.3648], ["Ta", 0.6515, 0.5082, 0.1438], ["Ta", 0.5518, 0.0666, 0.9267], ["Nd", 0.1724, 0.1315, 0.9495], ["O", 0.1261, 0.4743, 0.7082], ["O", 0.8999, 0.9011, 0.3067], ["O", 0.3963, 0.2258, 0.3198], ["O", 0.3342, 0.4557, 0.2937], ["O", 0.9611, 0.6763, 0.1842]]}, "run_times": ["r²SCAN and HSE06 on the channel's crystal in our DFT code (4 atoms): 11 s on 16 vCPUs (Intel Xeon).", "melt, quench and vibrations of the glass with PET-MAD, 6 runs (99 atoms): 1,035 to 1,217 s each on 4 vCPUs (Intel Xeon).", "r²SCAN relaxation of the glass in our DFT code, 6 runs (99 atoms): 221 to 870 s each on 16 vCPUs (AMD EPYC, Intel Xeon).", "levels of the glass in our DFT code, once with HSE06 and twice with dielectric-dependent PBE0, 6 runs (99 atoms): 238 to 509 s each on 16 vCPUs (AMD EPYC, Intel Xeon).", "melt and quench of the insulator on the channel with PET-MAD, 10 runs (276 atoms): 773 to 1,729 s each on 16 vCPUs (AMD EPYC, Intel Xeon).", "r²SCAN relaxation of the stack in our DFT code, 10 runs (366 atoms): 447 to 1,585 s each on 16 vCPUs (AMD EPYC, Intel Xeon)."]}